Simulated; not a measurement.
{"formula": "HgMnBr4", "space_group": "R-3m", "property": "refractive index and optical absorption", "method": {"name": "r²SCAN+U+rVV10 by independent particles, moved to HSE06's gap, without excitons, local fields, phonons or spin–orbit coupling", "program": "dft", "known_error": "We have no test on magnets, and in our tests on 54 other crystals with direct gaps over 1.2 eV, it missed the refractive index measured below the gap by 3% on average."}, "notes": ["In a magnet one shift for all transitions is crude, and those within an ion's own shell, which colour many such crystals, are missing. Local fields would lower the index and the absorption most for light polarised perpendicular to its layers. In our tests on four layered semiconductors, that index less the one within the layers was 0.2 to 0.6 too high, so a large birefringence may be half the real one, and a small one many times too small or of the wrong sign. If p, d or f levels of Hg form a band edge, spin–orbit coupling mixes them, which can brighten a weak or forbidden transition, though not one that parity forbids.", "Spin–orbit coupling, which is left out, narrows the band gap by an estimated 0.12 eV, and may move the onsets by as much.", "The onsets share the error of HSE06's gap. We have no test on such magnets, and in our tests on 44 magnetic insulators of 3d metals HSE06 missed the measured gap by 0.7 eV on average.", "The remaining notes are on the crystal's structure and ground state.", "In our tests on five chlorides and bromides, the gap in r²SCAN with a U was up to 1.5 eV too narrow.", "With spin–orbit coupling a gap in r²SCAN+U+rVV10 is usually too narrow, so it needn't be nearer the real one than the gap without.", "r²SCAN+U+rVV10 can choose the wrong magnetic order, or give one to a crystal that really has none."], "caution": "The crystal's structure or ground state is in some doubt; see the notes after the results.", "values": {"refractive_index_at_long_wavelengths": 2.09, "electronic_permittivity": 4.35, "refractive_index_at_589_nm": 2.17, "refractive_index_at_589_nm_by_polarisation": {"across c": 2.18, "along c": 2.15}, "birefringence_at_long_wavelengths": 0.028, "birefringence_at_589_nm": 0.028, "abbe_number": 18, "onset_of_direct_absorption_at_1_per_μm_eV": 3.42, "onset_above_band_gap_eV": 0.34, "onset_of_direct_absorption_at_10_per_μm_eV": 4.02, "direct_absorption_at_589_nm_per_μm": 0, "efficiency_of_an_ideal_solar_cell_0.5_μm_thick_by_direct_absorption_percent": 1.7}, "structure": {"cell": {"a": 3.942, "c": 37.706}, "sites": [["Hg", "3a", 0, 0, 0], ["Mn", "3b", 0, 0, 0.5], ["Br", "6c", 0, 0, 0.206], ["Br", "6c", 0, 0, 0.3769]], "relaxed_in": "r²SCAN+U+rVV10 (U = 1.7 eV on Mn)", "starting_structure": "a calculated one, made by putting other elements into a structure from the Materials Project or the Crystallography Open Database and relaxing it with the learned potential PET-OMat"}, "ground_state": {"method": "r²SCAN+U+rVV10", "program": "dft", "energy_above_hull_meV_per_atom": 15, "magnetic_order": "ferromagnetic", "kind_of_order_is_decided_in_this_method": false}, "notes_on_the_results": {"notes": ["Every transition is moved up by 0.67 eV, which makes the least direct gap 3.08 eV, as in HSE06. That is also its band gap.", "The transition across r²SCAN+U+rVV10's least direct gap, at Γ, is forbidden or nearly so: its Kane energy 2|p|²/m is under 0.01 eV. The first transition at that point whose mean Kane energy is 1 eV or more lies 0.69 eV higher.", "Direct absorption that is under 1 per μm, but can still matter in a thick piece, begins at the least direct gap of 3.08 eV.", "The polarisations' onsets lie close together: their spread, from where one reaches 1 per μm to where all do, is 0.06 eV.", "Up to 10 eV, the mean ε₂, smoothed by 0.1 eV, has peaks of 5.7 at 5.1 eV, 4.6 at 6.5 eV, 6.3 at 7.6 eV and 5.7 at 9.5 eV.", "Sunlight (AM1.5G) offers 1.5 mA/cm² above the band gap of 3.08 eV, of which a film 500 nm thick on a mirror, with no reflection at its front, absorbs 0.7. With only the radiative loss of a perfect absorber with that gap, a film's efficiency would be 1.7%.", "The remaining notes are on the crystal's structure and ground state.", "The magnetic order is undecided, since the lowest states are too close to rank with confidence."]}, "run_times": {"this_property": ["HSE06 single point with band energies (6 atoms, 49 k-points, bands at 5 k-points, spin-polarised): 13 s on 16 vCPUs (AMD EPYC 9R45).", "r²SCAN+U+rVV10 single point with independent-particle optics (6 atoms, 338 k-points, 169-point k-mesh for the optics, 70 bands, k·p interpolation between the k-points, spin-polarised): 67 s on 4 vCPUs (Intel Xeon).", "r²SCAN+U+rVV10 single point with independent-particle optics (6 atoms, 338 k-points, 1 k-point for the optics, 17 empty bands, spin-polarised): 64 s on 4 vCPUs (Intel Xeon).", "Together these used 12 vCPU-minutes."]}}